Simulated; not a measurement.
{"subject": "A step of wet etching: the In–O bond of In(OH)₂(H₂O)–OSn(OH)₃, attacked in water by OH⁻, with 3 further water molecules", "context": "The cluster is a free molecule that stands for one site of an oxide of In, Ga, Zn or Sn, such as IGZO or ITO, with no lattice to hold it. A metal starts with at most four neighbours here, fewer than it has in many solids, and so may react far more easily than its film. Its levels include its uptake of water, which is taken to be fast, so they aren't like for like with a nonmetal's. It can take up only the case's own few waters, which it shares with any second metal, so it may still have too few. The etchant is met in TMAH, KOH and ammonia baths. Clusters and etchants are crossed systematically, so this needn't be a workable etch, and one step's rate isn't a film's etch rate.", "cluster_smiles": "[OH][Sn]([OH])([OH])[O:2][In:1]([OH])([OH])<-[OH2]", "etchant_smiles": "[OH-:3]", "numbered_atoms": "1 is the centre, 2 leaves it, and 3 or an atom like it attacks. Protons on N, O, S and halogens are free to move, so the names are of the starting forms.", "total_charge": -1, "method": {"search": "A learned potential (OrbMol-v2), with a correction for the solvent that we fitted to DFT, searched at random for the complexes, intermediates and saddles, with protons passing directly or by way of the other molecules. It kept only paths on which the named etchant breaks the named bond, though a water may bind the centre too, and which leave the cluster's other bonds whole. So an attack by another of the molecules, on another bond or on a capping group may be faster. It also left out structures with a further bridge to a metal, which can be much lower. Most of that search ran on a quicker network that we taught to copy the potential, which then refined the lowest. A second search tried more of the waters on each metal, and other ways of sharing them and their protons, at the minima and saddles of the likelier paths, and a third did so again at those that then seemed to decide the barrier. DFT converged those that seemed clearly lower, and ωB97M-V chose among them. B3LYP-D4 binds each of a metal's ligands about 10 kJ/mol more weakly than ωB97M-V. That, and its liking for H₃O⁺, were then allowed for in choosing those forms, the paths and the side wells. All structures are closed shells, so no path by way of radicals, or of the solid's own electrons and holes, was searched.", "structures_and_vibrations": "B3LYP-D4 in PySCF, in a C-PCM continuum of water with SMD's radii (but at least 2 Å for metals), then converged the lowest candidates, followed each saddle downhill to both its ends by relaxations in short steps, and gave the vibrations, by differences of its forces. Its basis is def2-SVP on H to F, and def2-TZVP on heavier atoms without the main groups' f functions, with diffuse functions on N, chalcogens and halogens. Every structure, vibration and energy here is from DFT or beyond. ", "energies": "Final energies are single points by PySCF, in the def2-TZVPD basis with density fitting, in SMD's continuum of water at 25 °C, with SMD18's radii for Br and I and at least 2 Å for each metal. Elements past Kr have def2's scalar-relativistic core potentials, and there is no other relativity, no spin–orbit coupling and no counterpoise correction. The second continuum is C-PCM, with 1.2 times the van der Waals radii (1.32 Å for H, and at least 2.4 Å for metals) and no surface tensions. The values in a vacuum are on the same structures. There most ions with two or more negative charges don't bind their last electrons, which only the basis holds in. CCSD(T) is a composite estimate of its basis limit in a vacuum, with ωB97M-V's solvation energy added: Hartree–Fock in quadruple zeta, MP2's correlation extrapolated from triple and quadruple zeta (both by PySCF), and Psi4's DLPNO-CCSD(T) less its local MP2 in triple zeta, with its normal cut-offs, but for a tight one on pairs and looser ones on triples. The bases are jun-cc-pV(n+d)Z for H, B to F and Al to Cl, cc-pwCVnZ for the d block, and aug-cc-pwCVnZ less its highest diffuse shell for the heavier p block, with core potentials from Cu on. The d block's outer cores and the heavier p block's d shells are correlated, and other cores are frozen. On 14 small reactions of ours, the local approximation was 0.014 eV (0.6% of their mean size) from canonical CCSD(T) on average, and at most 0.04 eV (3%), and bound every complex a little too weakly.", "charges_and_bond_orders": "Charges, Wiberg's bond orders (both in intrinsic atomic orbitals) and frontier levels are ωB97M-V's in SMD. Atoms are numbered by their lines in that point's own structure, and angles are in degrees.", "free_energies": "A free energy adds to each method's energy the zero-point and thermal terms of a rigid rotor and harmonic oscillator, with Grimme's free-rotor entropy for soft modes, at 1 mol/L. Each state is the lowest arrangement that was found for it, with no symmetry number or entropy of conformers, so values are for one bond. Changes of conformer and of hydrogen bonds, the moves of protons away from an intermediate's centre or within the reactants' and products' complexes, and a metal's uptake of water are all taken to be fast.", "barriers_and_rates": "The barrier is the largest rise in free energy along the path, from the separate reactants, their complex, or any intermediate that is reached before that rise's top. B3LYP-D4, with estimated thermal terms, judges which minima off the path are so reached. But where such a minimum seemed deep enough to raise the barrier, and its way in lay within about 30 kJ/mol of that top, ωB97M-V at 25 °C settles it for all methods. Every method's barrier is along the path that is lowest by ωB97M-V, which needn't be its own lowest. Rates are Eyring's, with no tunnelling or recrossing. The continuum is that of pure water at 25 °C at every temperature, which is a rough stand-in for a hot or concentrated bath, and its own entropy is counted in the energy. Bringing molecules together costs a gas's entropy here, so a barrier from the separate reactants probably grows too fast with temperature, by roughly 15 kJ/mol in 100 K, and these rates give no reliable activation energy."}, "known_errors": "These calculations missed their check against measurements, in every method. On 31 measured rates of molecules in water, ωB97M-V's barriers are 13 kJ/mol (17%) off on average, which is over a hundredfold in rate. It orders 49 of 53 clearly different pairs of molecules' rates rightly, but its differences are about as far off as the measured ones are large. Against 19 etch rates of Si, Ge and their compounds, each taken as one site's barrier, it's 27 kJ/mol (30%) off, and orders only 16 of 21 clear pairs rightly, so it doesn't predict selectivities. Its 22 activation energies are 30 kJ/mol (51%) too low on average. No molecule tested an oxidation, fluoride's attack on Si, or any bond of Si or Ge but Si–O, and nothing tested HfO₂, ZrO₂, a low-k film or any III–V compound but AlN. For metals, ωB97M-V's barriers are 15 kJ/mol (29%) too low on average for eight exchanges on dissolved Al and Ga. Against nine etch rates of metals' oxides they are 44 (54%) too low, and order only 8 of 14 clear pairs rightly. Water's own path also runs in such a bath, so a barrier above water's doesn't mean that this etchant slows the step. In our own tests, three new searches in place of the one, with an earlier and less thorough way of following them up, moved 102 barriers by 4 kJ/mol (6%) on average, 13 of them by over 10, and by at most 26. Converging and vibrating the structures again in a triple-zeta basis on every atom moved 21 smaller cases' barriers by 1.2 kJ/mol (1.4%) on average, and by at most 4. The forces leave out the grid's response. Adding it, on a finer grid, moved 34 structures' free energies by 0.3 kJ/mol on average (0.4% of a typical barrier), and by at most 3.", "separate_reactants": {"about": "The zero of every level is the cluster alone at 1 mol/L, and the etchant together with its waters at 1 mol/L, each in the continuum. Its metal has taken up no more water there, so the other levels include any that it then binds.", "cluster": {"centre": "In2", "centre's_charge": 1.65, "centre's_neighbours": [{"atoms": "In2–O5", "group": "O(Sn), which leaves", "length_ang": 2.065, "bond_order": 0.54, "charge": -1.06, "hydrogen_bonds_accepted": 0}, {"atoms": "In2–O1", "group": "OH", "length_ang": 2.043, "bond_order": 0.62, "charge": -0.99, "hydrogen_bonds_accepted": 0, "angle_from_the_leaving_atom": 113}, {"atoms": "In2–O3", "group": "OH", "length_ang": 2.045, "bond_order": 0.61, "charge": -0.99, "hydrogen_bonds_accepted": 0, "angle_from_the_leaving_atom": 114}, {"atoms": "In2–O4", "group": "OH₂", "length_ang": 2.231, "bond_order": 0.3, "charge": -0.74, "hydrogen_bonds_accepted": 0, "angle_from_the_leaving_atom": 101}], "highest_filled_eV": -10.721, "lowest_empty_eV": -0.364}, "etchant_with_its_waters": {"molecules": "OH⁻ + 3 H₂O", "highest_filled_eV": -9.85}}, "mechanism": "hydrolysis, in which the metal's uptake of water isn't counted as a step of its own", "lowest_path_found": [{"point": "the reactants' complex", "molecules": "InSnH₁₄O₁₁⁻", "free_energy_at_25_C_kJ_per_mol": {"ωB97M-V": -134.8, "PBE0-D3(BJ)": -106.2, "r²SCAN-D4": -139.2, "LC-ωPBE-D3(BJ)": -121.1, "ωB97M-V in C-PCM": -151.7}, "energy_without_thermal_terms_by_ωB97M-V_kJ_per_mol": -211.8, "centre": "In6", "centre's_charge": 1.56, "centre's_neighbours": [{"atoms": "In6–O5", "group": "OH(Sn), which leaves", "length_ang": 2.181, "bond_order": 0.36, "charge": -0.89, "hydrogen_bonds_accepted": 0}, {"atoms": "In6–O7", "group": "OH", "length_ang": 2.102, "bond_order": 0.53, "charge": -1.03, "hydrogen_bonds_accepted": 0, "angle_from_the_leaving_atom": 94}, {"atoms": "In6–O9", "group": "OH₂", "length_ang": 2.267, "bond_order": 0.28, "charge": -0.77, "hydrogen_bonds_accepted": 0, "angle_from_the_leaving_atom": 90}, {"atoms": "In6–O11", "group": "OH", "length_ang": 2.094, "bond_order": 0.54, "charge": -1.03, "hydrogen_bonds_accepted": 0, "angle_from_the_leaving_atom": 166}, {"atoms": "In6–O12", "group": "OH₂", "length_ang": 2.259, "bond_order": 0.28, "charge": -0.77, "hydrogen_bonds_accepted": 0, "angle_from_the_leaving_atom": 83}, {"atoms": "In6–O13", "group": "OH₂", "length_ang": 2.356, "bond_order": 0.22, "charge": -0.72, "hydrogen_bonds_accepted": 0, "angle_from_the_leaving_atom": 82}]}, {"point": "saddle 1", "what": "Between the two ends of its descents, In6–O5 breaks and H20 moves from O9 to O1.", "unstable_mode_per_cm": "45i", "that_mode_mostly_changes": ["O5–In6"], "free_energy_at_25_C_kJ_per_mol": {"ωB97M-V": -93.9, "PBE0-D3(BJ)": -72.1, "r²SCAN-D4": -102.6, "LC-ωPBE-D3(BJ)": -82.6, "ωB97M-V in C-PCM": -116.1}, "energy_without_thermal_terms_by_ωB97M-V_kJ_per_mol": -174.4, "centre": "In6", "centre's_charge": 1.58, "centre's_neighbours": [{"atoms": "In6–O5", "group": "OH(Sn), which leaves", "length_ang": 3.053, "bond_order": 0.07, "charge": -0.89, "hydrogen_bonds_accepted": 1}, {"atoms": "In6–O3", "group": "OH", "length_ang": 2.096, "bond_order": 0.54, "charge": -1.02, "hydrogen_bonds_accepted": 0, "angle_from_the_leaving_atom": 84}, {"atoms": "In6–O7", "group": "OH₂", "length_ang": 2.261, "bond_order": 0.28, "charge": -0.76, "hydrogen_bonds_accepted": 0, "angle_from_the_leaving_atom": 80}, {"atoms": "In6–O9", "group": "OH", "length_ang": 2.111, "bond_order": 0.47, "charge": -0.92, "hydrogen_bonds_accepted": 1, "angle_from_the_leaving_atom": 79}, {"atoms": "In6–O11", "group": "OH₂", "length_ang": 2.273, "bond_order": 0.27, "charge": -0.76, "hydrogen_bonds_accepted": 0, "angle_from_the_leaving_atom": 54}, {"atoms": "In6–O12", "group": "OH", "length_ang": 2.078, "bond_order": 0.56, "charge": -1.01, "hydrogen_bonds_accepted": 0, "angle_from_the_leaving_atom": 159}], "other_changing_bonds": [{"atoms": "O1–H20", "length_ang": 1.046, "bond_order": 0.62}, {"atoms": "O9–H20", "length_ang": 1.478, "bond_order": 0.22}]}, {"point": "the products' complex", "molecules": "SnH₇O₆⁻ + InH₇O₅", "free_energy_at_25_C_kJ_per_mol": {"ωB97M-V": -102.9, "PBE0-D3(BJ)": -83.8, "r²SCAN-D4": -111.7, "LC-ωPBE-D3(BJ)": -93.2, "ωB97M-V in C-PCM": -122.3}, "energy_without_thermal_terms_by_ωB97M-V_kJ_per_mol": -180.0, "centre": "In6", "centre's_charge": 1.6, "centre's_neighbours": [{"atoms": "In6–O5", "group": "OH₂(Sn), which leaves", "length_ang": 3.742, "bond_order": 0, "charge": -0.75, "hydrogen_bonds_accepted": 0}, {"atoms": "In6–O7", "group": "OH", "length_ang": 2.105, "bond_order": 0.53, "charge": -1.03, "hydrogen_bonds_accepted": 0}, {"atoms": "In6–O10", "group": "OH₂", "length_ang": 2.274, "bond_order": 0.28, "charge": -0.76, "hydrogen_bonds_accepted": 0}, {"atoms": "In6–O11", "group": "OH₂", "length_ang": 2.216, "bond_order": 0.31, "charge": -0.76, "hydrogen_bonds_accepted": 0}, {"atoms": "In6–O12", "group": "OH", "length_ang": 2.074, "bond_order": 0.57, "charge": -1.01, "hydrogen_bonds_accepted": 0}, {"atoms": "In6–O13", "group": "OH", "length_ang": 2.105, "bond_order": 0.47, "charge": -0.93, "hydrogen_bonds_accepted": 1}]}], "barrier": {"at_25_C_kJ_per_mol": {"ωB97M-V": 40.9, "PBE0-D3(BJ)": 34.1, "r²SCAN-D4": 36.5, "LC-ωPBE-D3(BJ)": 38.5, "ωB97M-V in C-PCM": 35.6}, "range_over_the_methods_kJ_per_mol": 6.8, "that_range_as_percent_of_ωB97M-V's_barrier": 17, "by_ωB97M-V_it_runs": "from the reactants' complex to saddle 1", "its_parts_by_ωB97M-V_kJ_per_mol": {"energy_in_a_vacuum": 5.5, "the_continuum": 31.9, "zero_point_energy": -0.5, "thermal_enthalpy": -4.2, "minus_T_times_entropy": 8.2}, "the_same_rise_by_the_structures'_B3LYP-D4_kJ_per_mol": 35.4}, "rates": [{"celsius": 25, "barrier_by_ωB97M-V_kJ_per_mol": 40.9, "log10_of_the_rate_per_second_with_1_mol_per_L_of_etchant": {"ωB97M-V": 5.6, "PBE0-D3(BJ)": 6.8, "r²SCAN-D4": 6.4, "LC-ωPBE-D3(BJ)": 6.1, "ωB97M-V in C-PCM": 6.6}}, {"celsius": 80, "barrier_by_ωB97M-V_kJ_per_mol": 42.2, "log10_of_the_rate_per_second_with_1_mol_per_L_of_etchant": {"ωB97M-V": 6.6, "PBE0-D3(BJ)": 7.6, "r²SCAN-D4": 7.3, "LC-ωPBE-D3(BJ)": 7.0, "ωB97M-V in C-PCM": 7.4}}], "net_reaction": {"about": "That bond's reaction with the neutral reagent, between separate molecules in the continuum with no explicit water, each at 1 mol/L but for water, which is pure. Against eight measured equilibria, ωB97M-V's net reactions are 28 kJ/mol (109%) too favourable for the four in which HF replaces a borate's OH, and 6 (47%) off on average for the rest.", "smiles": "O + [OH][In]([OH])(<-[OH2])[O][Sn]([OH])([OH])[OH] >> [OH][In]([OH])([OH])<-[OH2] + [OH][Sn]([OH])([OH])[OH]", "free_energy_at_25_C_kJ_per_mol": {"ωB97M-V": -1.9, "PBE0-D3(BJ)": 1.1, "r²SCAN-D4": 1.7, "LC-ωPBE-D3(BJ)": -0.6, "CCSD(T)": 2.1, "ωB97M-V in C-PCM": 3.3}, "energy_without_thermal_terms_by_ωB97M-V_kJ_per_mol": 34.0}, "starts_in_the_search": 11817, "series": ["In(OH)₂(H₂O) bound to a metal through O, in which what changes is the group that leaves", "In(OH)₂(H₂O)–OSn(OH)₃ with each etchant"], "structures_ang": {"the separate cluster": ["O 2.135 0.627 2.503", "In 0.316 -0.018 1.835", "O -1.032 -0.760 3.182", "O 0.867 -1.789 0.595", "O -0.501 1.229 0.406", "Sn -0.664 0.874 -1.496", "O 0.386 2.025 -2.724", "O -2.467 1.193 -2.258", "O -0.155 -1.062 -1.714", "H 2.230 0.404 3.443", "H -1.922 -0.691 2.802", "H 0.567 -1.637 -0.353", "H 1.827 -1.939 0.563", "H 1.318 2.087 -2.452", "H -3.153 0.721 -1.757", "H 0.247 -1.264 -2.576"], "the reactants' complex": ["O -1.336 -0.028 1.994", "Sn -1.579 1.265 0.365", "O 0.241 2.142 0.918", "O -1.723 2.467 -1.316", "O -0.425 -0.139 -0.789", "In 1.315 -1.386 -0.370", "O 0.450 -3.106 -1.216", "O -2.577 2.675 1.498", "O 0.550 -1.712 1.739", "O -3.275 0.181 -0.114", "O 3.237 -2.158 -0.061", "O 2.162 0.536 0.461", "O 2.023 -0.534 -2.450", "H -0.226 -1.048 1.892", "H 0.380 2.957 0.412", "H -1.208 2.076 -2.037", "H -0.501 -2.965 -1.336", "H 1.414 1.214 0.670", "H -1.033 -0.636 -1.359", "H -1.263 0.476 2.818", "H -3.676 0.562 -0.910", "H 3.242 -3.095 -0.305", "H 0.175 -2.600 1.847", "H 1.549 0.282 -2.681", "H 2.644 0.393 1.290", "H 2.965 -0.294 -2.457", "H -3.525 2.477 1.499"], "saddle 1": ["O -1.033 0.888 1.650", "Sn -1.947 0.711 -0.394", "O 1.985 -2.869 0.518", "O -2.839 0.547 -2.243", "O -0.597 -0.828 -0.746", "In 2.220 -0.788 0.430", "O 1.917 1.414 0.015", "O -2.993 2.422 0.055", "O 1.070 -0.410 2.160", "O -3.254 -0.551 0.583", "O 1.707 -0.786 -1.784", "O 4.255 -0.390 0.564", "O -0.369 1.908 -1.012", "H -1.670 0.694 2.356", "H 0.993 1.634 -0.379", "H -2.464 -0.210 -2.718", "H 1.981 1.922 0.839", "H 4.727 -1.212 0.764", "H -0.966 -1.694 -0.517", "H -0.178 0.321 1.857", "H -3.987 -0.769 -0.013", "H 1.957 -1.624 -2.205", "H 0.838 -1.250 2.585", "H 0.707 -0.843 -1.600", "H 2.395 -3.273 -0.262", "H -0.594 2.846 -0.925", "H -3.860 2.188 0.421"], "the products' complex": ["O -2.994 -2.185 -0.156", "Sn -0.980 -2.010 0.232", "O -0.589 -3.385 -1.247", "O 1.067 -1.744 0.416", "O -0.965 -0.421 -1.357", "In 1.363 2.267 -0.190", "O 0.543 3.988 -1.083", "O -1.276 -0.336 1.440", "O -0.951 -3.294 1.840", "O 2.008 0.526 1.123", "O -0.421 2.023 1.102", "O 3.097 3.147 0.533", "O 1.187 0.866 -1.752", "H -1.174 2.541 0.775", "H -1.419 -3.734 -1.604", "H 1.535 -2.090 -0.359", "H -0.268 3.747 -1.554", "H 3.146 4.056 0.201", "H -1.245 -0.782 -2.213", "H 1.642 -0.384 0.824", "H -0.760 1.050 1.227", "H -3.485 -1.532 0.366", "H -1.853 -3.592 2.035", "H 2.973 0.439 1.148", "H -0.072 0.085 -1.530", "H 1.086 1.338 -2.592", "H -1.195 -0.583 2.374"]}, "run_times": ["search by a learned potential (OrbMol-v2) plus a model of solvation (27 atoms): 641 s on 32 vCPUs (Intel Xeon).", "convergence of saddles, with the descents to their ends, by B3LYP-D4 in C-PCM water, in PySCF, 2 runs (27 atoms): 946 to 974 s each on 16 vCPUs (AMD EPYC, Intel Xeon).", "relaxation of the lowest candidates by B3LYP-D4 in C-PCM water, in PySCF, 4 runs (27 atoms): 185 to 556 s each on 16 vCPUs (AMD EPYC, Intel Xeon).", "search by a learned potential (OrbMol-v2) plus a model of solvation, 5 runs (11 to 27 atoms): 147 to 828 s each on 16 vCPUs (AMD EPYC, Intel Xeon).", "vibrations by B3LYP-D4 in C-PCM water, in PySCF, 5 runs (27 atoms): 597 to 1,120 s each on 32 vCPUs (AMD EPYC, Intel Xeon).", "def2-TZVPD single points in PySCF, in four functionals in SMD water, and in ωB97M-V also in C-PCM and a vacuum, 6 runs (27 atoms): 650 to 960 s each on 8 vCPUs (AMD EPYC, Intel Xeon).", "relaxation of the lowest candidates by B3LYP-D4 in C-PCM water, in PySCF (16 atoms): 409 s on 8 vCPUs (Intel Xeon).", "vibrations by B3LYP-D4 in C-PCM water, in PySCF (16 atoms): 333 s on 16 vCPUs (AMD EPYC).", "relaxation of the lowest candidates by B3LYP-D4 in C-PCM water, in PySCF, 4 runs (3 to 11 atoms): 17 to 154 s each on 4 vCPUs (AMD EPYC, Intel Xeon).", "vibrations by B3LYP-D4 in C-PCM water, in PySCF, 4 runs (3 to 11 atoms): 7 to 196 s each on 4 vCPUs (AMD EPYC, Intel Xeon).", "search by a learned potential (OrbMol-v2) plus a model of solvation, 3 runs (3 to 10 atoms): 10 to 211 s each on 4 vCPUs (AMD EPYC).", "def2-TZVPD single points in PySCF, in four functionals in SMD water, and in ωB97M-V also in C-PCM and a vacuum, 5 runs (3 to 16 atoms): 18 to 436 s each on 4 vCPUs (AMD EPYC, Intel Xeon)."]}